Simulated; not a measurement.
{"formula": "Li4Ni2(HPO4)3(PO4)", "space_group": "P1", "property": "orbital make-up of the electronic states", "method": {"name": "r²SCAN+U (U = 2.4 eV on Ni), with Löwdin's projections of the states", "program": "our DFT code", "known_error": "In our tests on eleven compounds of Cr to Ni, VASP's U, which acts on other orbitals than our DFT code's, gave the d states 1 to 9 points more of the valence edge, in one made the lowest empty state another band's, and moved the d states' centre up by up to 0.4 eV and the anion's p down by up to 0.6 in the five where those were compared, while another choice of orbitals often changes a share by 10 to 60% of itself."}, "notes": ["Our DFT code projects the states on free atoms' orbitals, made orthogonal by Löwdin's method, and our own script averages over energy, so counts and shares are approximate.", "A shell's centre is the mean energy of the middle 80% of its filled states, over all its element's atoms, and its marks are the means around their 10% and 90% points. Its count includes its share of the bonds, so a formally empty shell has one too.", "What a shell has below the lowest energy that is counted, as in the 2s bands of N, O and F, is left out, so its count can be short.", "Energies are from the valence-band top, and states are counted down to −12 eV. A shell may have gaps between its marks, so its centre is a mean and needn't be a level. Weight in a distant band can pull a mark far out, and the centre too.", "The U lowers the filled states of the shell that it acts on and raises the empty ones, so these figures depend on its size.", "The shares of the highest filled and the lowest empty state are means over any states that are degenerate with them. Those within 0.3 eV can differ, since a flatter band nearby can outweigh that state.", "The rest of the states lies in shells that aren't named, such as most elements' outer s, or in no orbital, as between the atoms. Most metals' empty p shells aren't projected on, so their neighbours' counts and shares take in part of that weight.", "The remaining notes are on the crystal's structure and ground state.", "In our tests on oxides of divalent Mn or Ni, the gap in r²SCAN with a U was mostly too narrow, by up to 1.8 eV.", "r²SCAN+U can choose the wrong magnetic order, or give one to a crystal that really has none."], "caution": "The crystal's structure or ground state is in some doubt; see the notes after the results.", "structure": {"cell": {"a": 4.876, "b": 7.432, "c": 8.025, "alpha": 90.96, "beta": 91.69, "gamma": 101.6}, "sites": [["Li", "1a", 0, 0, 0], ["Li", "1a", 0.2308, 0.319, 0.747], ["Li", "1a", 0.4846, 0.4704, 0.2207], ["Li", "1a", 0.7598, 0.8433, 0.5262], ["Ni", "1a", 0.1181, 0.1572, 0.3732], ["Ni", "1a", 0.6243, 0.6565, 0.8748], ["H", "1a", 0.0734, 0.6342, 0.4701], ["H", "1a", 0.1613, 0.6721, 0.2314], ["H", "1a", 0.584, 0.1396, 0.8602], ["P", "1a", 0.2555, 0.9128, 0.7196], ["P", "1a", 0.5009, 0.9063, 0.2025], ["P", "1a", 0.7355, 0.4098, 0.5429], ["P", "1a", 0.9892, 0.3939, 0.0237], ["O", "1a", 0.0165, 0.82, 0.8241], ["O", "1a", 0.0774, 0.3572, 0.2036], ["O", "1a", 0.1573, 0.9579, 0.5463], ["O", "1a", 0.2379, 0.4953, 0.9292], ["O", "1a", 0.2753, 0.0191, 0.1823], ["O", "1a", 0.3518, 0.7095, 0.2764], ["O", "1a", 0.3822, 0.1019, 0.8105], ["O", "1a", 0.4797, 0.7944, 0.6981], ["O", "1a", 0.5033, 0.3291, 0.4182], ["O", "1a", 0.6193, 0.4552, 0.7098], ["O", "1a", 0.6187, 0.861, 0.0359], ["O", "1a", 0.7302, 0.9809, 0.3304], ["O", "1a", 0.7753, 0.5234, 0.0504], ["O", "1a", 0.8704, 0.6064, 0.4649], ["O", "1a", 0.8652, 0.2143, 0.9311], ["O", "1a", 0.9664, 0.3014, 0.5611]], "relaxed_in": "r²SCAN+U (U = 2.4 eV on Ni)", "starting_structure": "a calculated one from the Alexandria database"}, "values": {"filled_shells": {"Ni 3d": {"electrons_per_atom": 8.1, "centre_eV": -2.59, "lower_mark_eV": -5.2, "upper_mark_eV": -0.7}, "H 1s": {"electrons_per_atom": 0.3, "centre_eV": -8.02, "lower_mark_eV": -9.3, "upper_mark_eV": -4.2}, "P 3p": {"electrons_per_atom": 1.1, "centre_eV": -5.15, "lower_mark_eV": -7.6, "upper_mark_eV": -2.3}, "O 2p": {"electrons_per_atom": 5.1, "centre_eV": -3.01, "lower_mark_eV": -6.9, "upper_mark_eV": -0.6}}, "shares_within_0.3_eV_of_the_valence_band_top_percent": {"O 2p": 86, "Ni 3d": 12, "the rest": 2}, "shares_within_0.3_eV_of_the_conduction_band_bottom_percent": {"O 2p": 71, "Ni 3d": 25, "the rest": 4}, "shares_of_the_highest_filled_state_percent": {"O 2p": 80, "Ni 3d": 18, "the rest": 2}, "shares_of_the_lowest_empty_state_percent": {"O 2p": 71, "Ni 3d": 25, "P 3p": 1, "the rest": 4}}, "ground_state": {"method": "r²SCAN+U", "program": "our DFT code", "energy_above_hull_meV_per_atom": 47, "magnetic_order": "antiferromagnetic"}, "notes_on_the_results": {"notes": ["The remaining notes are on the crystal's structure and ground state.", "The electrons with a U may settle in several states, and this is the lowest that a search found in this cell."]}, "run_times": {"this_property": ["Our DFT code, r²SCAN+U single point with density of states (58 atoms, 4×4×4 k-mesh, 392-point k-mesh for the density of states, spin-polarised): 20 min on 16 vCPUs (Intel Xeon)."]}}